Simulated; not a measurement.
{"formula": "Dy2Sn2O7", "space_group": "Fd-3m", "property": "surface energy and band edges", "of": {"face": "(1 1 1)", "terminations": ["half a plane of O, with O at 0.22 Å beneath it as cut", "half a plane of O, with 3 O at 1.50 Å and DySn3 at 2.03 Å beneath it as cut"]}, "method": {"name": "r²SCAN on a slab", "program": "our DFT code"}, "notes": ["The cut leaves half of one plane on each side, and a face that ends in a whole plane can have very different values.", "The cut breaks 15.0 Dy–O (2.25 to 2.49 Å) and 6.4 Sn–O (2.05 Å) bonds per nm², for the two new faces together.", "The slab's two sides differ, so its energy and stress are their means, and any pair of numbers is in the order of the terminations.", "The slab is bare and stoichiometric. A learned potential (PET-OMat) chose its cut.", "The values leave out spin–orbit coupling.", "The remaining notes are on the crystal's structure and ground state.", "Dy is calculated as trivalent, with its 4f electrons held in the core, so their moment and levels are left out. Its PAW file is pslibrary's, regenerated with an added f projector that was set by agreement with VASP.", "The gap in r²SCAN is usually too narrow, but the 4f levels that are left out, above all Pr's and Tb's, can really lie inside a wide gap, and make the real one narrower still.", "The ground state's values with spin–orbit coupling are our DFT code's without it, plus the changes that VASP finds in r²SCAN, since our DFT code can't add it with our PAW files that hold 4f electrons in the core."], "caution": "Some of these results are doubtful; see the notes after them.", "values": {"mean_surface_energy_J_per_m2": null, "ionisation_energy_eV": null, "electron_affinity_eV": null}, "structure": {"origin_choice": 2, "cell": {"a": 10.385}, "sites": [["Dy", "16c", 0, 0, 0], ["Sn", "16d", 0.5, 0.5, 0.5], ["O", "8a", 0.125, 0.125, 0.125], ["O", "48f", 0.4119, 0.125, 0.125]], "relaxed_in": "r²SCAN", "starting_structure": "a calculated one from the Materials Project", "slab": {"atoms": 132, "thickness_A": 18.0, "surface_cell": {"a": 7.34, "b": 12.72, "gamma": 90.0}}}, "ground_state": {"method": "r²SCAN", "program": "our DFT code", "energy_above_hull_meV_per_atom": 0, "magnetic_order_without_4f_moments": "none"}, "notes_on_the_results": {"notes": ["As cut, the slab has an electric field inside, from a polar cut or from charge that passes between its sides, and it wasn't relaxed. Another termination of this face needn't have one. Such a field tilts a slab's levels, and makes its energy depend on its thickness. So its figures are unreliable, and none is given as a value."], "on_the_method": {"known_error": "None applies, since it gives no value."}}, "run_times": {"this_property": ["The learned potential PET-OMat, first guess at the structure, which DFT may not use (22 atoms): 9 s on 4 vCPUs (Intel Xeon).", "The learned potential PET-OMat, screening and relaxations of candidate slabs, 6 runs: from 80 s (at most 128 atoms, 1 face) to 5.7 min (at most 128 atoms, 7 faces) on 16 vCPUs, summing to 17 min.", "Our DFT code, r²SCAN relaxation in a fixed cell, 2 runs (6 k-points, cell with vacuum): 60 s (66 atoms, 7 steps) and 3.0 min (110 atoms, 8 steps) on 16 vCPUs (Intel Xeon).", "Our DFT code, r²SCAN single point, 6 runs: from 11 s (22 atoms, 99 k-points) to 20 min (132 atoms, 40 k-points, cell with vacuum) on 16 vCPUs, summing to 28 min.", "Our DFT code, r²SCAN single point, 7 runs: from 8 s (22 atoms, 45 k-points) to 5.0 min (22 atoms, 896 k-points) on 4 vCPUs, summing to 15 min.", "Our DFT code, r²SCAN single point, 2 runs: 6 s (44 atoms, 440 k-points) and 32 s (176 atoms, 32 k-points, cell with vacuum) on one H100 GPU.", "Our DFT code, r²SCAN single point with band energies (110 atoms, 6 k-points, bands at 14 k-points, cell with vacuum): 7 s on one H100 GPU.", "Our DFT code, r²SCAN single point with band energies, 2 runs (cell with vacuum): 3.4 min (132 atoms, 12 k-points, bands at 17 k-points) and 14 min (176 atoms, 32 k-points, bands at 14 k-points) on 16 vCPUs (AMD EPYC).", "Our DFT code, HSE06 single point, 2 runs: 18 s (22 atoms, 3×3×3 k-mesh) and 68 min (66 atoms, 4 k-points, cell with vacuum) on 16 vCPUs.", "Our DFT code, HSE06 single point, 2 runs (6 k-points, cell with vacuum): 69 min (88 atoms) and 3.7 h (110 atoms) on 32 vCPUs (Intel Xeon).", "Our DFT code, r²SCAN single point with band energies (22 atoms, 3×3×3 k-mesh, bands at 1 k-point): 5 s on 4 vCPUs (AMD EPYC).", "Our DFT code, r²SCAN single point, 4 runs: from 23 s (22 atoms, 72 k-points) to 71 s (22 atoms, 132 k-points) on 4 vCPUs (Intel Xeon), summing to 3.4 min.", "Our DFT code, r²SCAN single point, 15 runs: from 36 s (88 atoms, 6 k-points, cell with vacuum) to 26 min (132 atoms, 40 k-points, cell with vacuum) on 16 vCPUs, summing to 94 min.", "Our DFT code, r²SCAN single point (176 atoms, 32 k-points, cell with vacuum): 24 s on one H100 GPU.", "Our DFT code, r²SCAN relaxation in a fixed cell, 5 runs (cell with vacuum): from 2.4 min (110 atoms, 3 k-points, 12 steps) to 12 min (176 atoms, 15 k-points, 8 steps) on 16 vCPUs, summing to 28 min.", "Together these used 223 vCPU-hours and 69 s of an H100.", "These runs were for 8 cuts of its faces together."]}}